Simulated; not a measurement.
{"formula": "LaZnInSe3", "space_group": "Pnma", "property": "band gap", "method": {"name": "HSE06, without phonons or spin–orbit coupling, but for the values that name the coupling", "program": "dft", "known_error": "In our tests on 150 semiconductors to which it gave 1 to 4 eV, HSE06 missed the measured gap by 0.3 eV on average, and was up to about 1 eV too narrow in ionic ones."}, "notes": ["HSE06's band edges were sought on its k-mesh, at points where the ground state's bands lie at or near their edges, and where its own levels pointed to a narrower gap. So a place that symmetry doesn't fix is usually taken from those bands, and is only rough.", "Coordinates of k are in the reciprocal axes of the conventional cell."], "structure": {"cell": {"a": 11.808, "b": 4.336, "c": 12.389}, "sites": [["La", "4c", 0.0182, 0.25, 0.1771], ["Zn", "4c", 0.2512, 0.25, 0.8007], ["In", "4c", 0.1655, 0.25, 0.5085], ["Se", "4c", 0.1079, 0.25, 0.9414], ["Se", "4c", 0.2814, 0.25, 0.1993], ["Se", "4c", 0.4516, 0.25, 0.8478]], "relaxed_in": "r²SCAN+rVV10", "starting_structure": "a calculated one from the Open Quantum Materials Database"}, "values": {"band_gap_eV": 1.61, "gap_type": "indirect", "valence_top_at": "Γ", "conduction_bottom_at": "near k = (0, 0, 0.41)", "least_direct_gap_eV": 1.65, "least_direct_gap_at": "Γ", "band_gap_with_spin_orbit_eV": 1.59}, "ground_state": {"method": "r²SCAN+rVV10", "program": "dft", "energy_above_hull_meV_per_atom": 84, "band_gap_eV": 1.28, "magnetic_order": "none"}, "notes_on_the_results": {"notes": ["At their nearest, the two edges' k-points lie 0.21 Å⁻¹ apart.", "The gap with spin–orbit coupling is HSE06's, less the 0.02 eV that the coupling takes from the gap in r²SCAN on this structure."]}, "run_times": {"this_property": ["HSE06 single point with band energies (24 atoms, 24 k-points, bands at 6 k-points): 69 s on 32 vCPUs (Intel Xeon).", "r²SCAN single point (24 atoms, 20 k-points): 35 s on 4 vCPUs (Intel Xeon).", "r²SCAN single point (24 atoms, 84 k-points): 23 s on 16 vCPUs (Intel Xeon).", "r²SCAN single point with band energies, 2 runs (24 atoms, 20 k-points): 22 s (bands at 16 k-points) and 1.7 min (bands at 55 k-points) on 16 vCPUs (Intel Xeon).", "r²SCAN single point with band energies (24 atoms, 20 k-points, bands at 8 k-points): 48 s on 4 vCPUs (Intel Xeon).", "r²SCAN+SOC single point with band energies (24 atoms, 20 k-points, with a search for the band edges over many further k-points): 63 s on 16 vCPUs (Intel Xeon).", "Together these used 98 vCPU-minutes.", "Of these, the runs added for a study of the band edges with spin–orbit coupling (methods run: r²SCAN, r²SCAN+SOC) used 61 vCPU-minutes.", "A calculation may also rest on runs that weren't added for it."]}}